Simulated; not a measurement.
{"formula": "Hf3Au2In3", "space_group": "P-62m", "property": "plasma frequency and Fermi velocity", "method": {"name": "r²SCAN", "program": "The DFT code and BoltzTraP2 26.3.1", "known_error": "In our tests on 28 metals, its plasma frequencies missed the measured ones by 13% in the median and were mostly too high, most of all in the magnets Fe and FeSn, at 1.7 and 2.6 times the measured."}, "notes": ["BoltzTraP2 interpolated the bands from 132 irreducible k-points. The sums over the Fermi surface are at 300 K, without spin–orbit coupling. The plasma frequency is Drude's, unscreened. All electrons are taken to have one mean free path λ, which isn't calculated. Correlations that make electrons heavier are left out."], "structure": {"cell": {"a": 7.734, "c": 3.203}, "sites": [["Hf", "3f", 0.398, 0, 0], ["Au", "2d", "1/3", "2/3", 0.5], ["In", "3g", 0.7662, 0, 0.5]], "relaxed_in": "r²SCAN", "starting_structure": "a calculated one from the Alexandria database"}, "values": {"plasma_frequency_eV": 3.15, "rms_fermi_velocity_1e5_m_per_s": 3.79, "resistivity_times_mean_free_path_1e-16_ohm_m2": 20.1, "lowest_plasma_frequency_eV": 2.56, "highest_plasma_frequency_eV": 4.08, "resistivity_times_mean_free_path_along_best_axis_1e-16_ohm_m2": 11.9, "resistivity_times_mean_free_path_along_worst_axis_1e-16_ohm_m2": 30.9}, "ground_state": {"method": "r²SCAN", "program": "dft", "energy_above_hull_meV_per_atom": 62, "magnetic_order": "none"}, "notes_on_the_results": {"notes": ["The plasma frequency is 2.56 eV in the ab plane and 4.08 along c, with a root mean square of 3.15. On their own k-mesh, these sums have 0.55 states per eV and atom at the Fermi level.", "The resistivity times λ is 30.9 × 10⁻¹⁶ Ω m² in the ab plane and 11.9 along c, with a harmonic mean of 20.1."]}, "run_times": {"this_property": ["r²SCAN single point with band energies, 2 runs (8 atoms, 300 k-points): 22 s (bands at 56 k-points) and 35 s (bands at 132 k-points) on 4 vCPUs (AMD EPYC).", "r²SCAN single point with band energies (8 atoms, 300 k-points, bands at 320 k-points): 25 s on 16 vCPUs (AMD EPYC).", "BoltzTraP2, band interpolation and Boltzmann transport, 2 runs (8 atoms, 7 bands): 4 s (56 irreducible k-points) and 5 s (132 irreducible k-points) on 4 vCPUs (AMD EPYC).", "Together these used 11 vCPU-minutes."]}}